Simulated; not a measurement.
{"formula": "BaMgF4", "space_group": "Cmc2_1", "property": "point defect", "of": {"defect": "Mg on Ba's site"}, "method": {"name": "r²SCAN supercell at one k-point, searched from several starting structures in PBEsol, corrected for its size, and set against HSE06's band edges", "program": "VASP 6.6.1, with our DFT code for the band edges and the permittivity, and pydefect 0.10.1 for the correction", "known_error": "This sort of defect wasn't checked systematically, but donors' levels deeper than 0.1 eV were 0.4 eV from measured ones on average, and anion vacancies' 0.6 eV; formation energies were 0.5 eV off for Schottky and Frenkel pairs, nearly all in halides, and a like calculation of neutral oxygen vacancies was 0.8 eV off."}, "notes": ["Charges from +2 to −2 were calculated, in a supercell of 48 atoms whose images lie 9.5 Å apart. There, at one mean-value k-point, away from Γ, VASP relaxed 17 defect structures with PBEsol, and then, with r²SCAN, the best at each charge that the defect held. A relaxation stops, often at its first step in the second functional, once it is predicted to gain under 4 meV more in the first or 8 meV in the second, and that gain is counted. One that runs out of steps may have up to 50 meV left. The size correction (after Kumagai and Oba) uses a static permittivity of 8.0 to 15.4 by axis.", "An electron that might trap itself beside it wasn't sought. This Mg has its usual valence at a charge of 0, so at −2 the last electrons may be trapped on the host's atoms beside it. Only the nearest neighbours are listed, so longer bonds may be left out.", "The remaining notes are on the crystal's structure and ground state.", "The gap of a halide in r²SCAN is typically 25 to 35% too narrow, by our tests."], "caution": "Some of these results are doubtful; see the notes after them.", "structure": {"cell": {"a": 4.124, "b": 14.477, "c": 5.819}, "sites": [["Ba", "4a", 0, 0.148, 0], ["Mg", "4a", 0, 0.4141, 0.0366], ["F", "4a", 0, 0.079, 0.5453], ["F", "4a", 0, 0.3039, 0.2337], ["F", "4a", 0, 0.333, 0.772], ["F", "4a", 0, 0.4753, 0.3462]], "relaxed_in": "r²SCAN", "starting_structure": "a measured one from the Crystallography Open Database"}, "values": {"stable_charges": null, "transition_levels": null, "formation_energy_with_fermi_level_at_valence_band_top_eV": null, "formation_energy_with_fermi_level_in_mid_gap_eV": null}, "ground_state": {"method": "r²SCAN", "program": "our DFT code", "energy_above_hull_meV_per_atom": 4, "magnetic_order": "none"}, "notes_on_the_results": {"notes": ["The band edges are HSE06's, by our DFT code, 9.3 eV apart. Aligned by the mean electrostatic potential, HSE06's valence-band top lies 1.07 eV below r²SCAN's, and its conduction-band bottom 0.29 eV above r²SCAN's, whose gap is 7.95 eV with the supercell's settings. Unless it is said below, a deep level stays put while those edges move, so its depth changes by that edge's shift.", "The defect's levels aren't settled, since at a charge of +2 the whole cell rearranged. Started from the same rearrangement, the perfect supercell gains nothing that matters in PBEsol, so the rearrangement is the defect's own, and reaches too far for this cell.", "The study goes on without counting those runs of the defect, so none of the numbers below is settled. That leaves no calculated state at a charge of +2, though one there may be stable. It may lie far lower, so any formation energy below may be far too high, and any charge beyond those that were calculated is a guess. As the Fermi level rises through the gap, the defect's charge goes from +1 to 0, then −1, then −2. (+1/0) lies 2.39 eV above the valence-band top and 6.92 eV below the conduction-band bottom: its hole traps itself on a pair of F that were 2.68 Å apart. That comes from the closed shell's own orbital, counted from the band edge, which avoids the self-interaction that spreads such a carrier. This level moves with that edge, so HSE06's shift is no part of its depth. This study doesn't try the perfect crystal, which may trap a hole as deeply by itself. (0/−1) lies 8.75 eV above the valence-band top and 0.56 eV below the conduction-band bottom. (−1/−2) lies 8.91 eV above the valence-band top and 0.41 eV below the conduction-band bottom.", "At a charge of 0, it has 6 F at 1.96 to 2.44 Å, where Ba had 9 F at 2.61 to 2.99 Å (of which 3 F are now 3.55 to 3.75 Å away), and lies 0.8 Å off the site. At a charge of −1, with one unpaired electron and 49% of the atoms' spin on one Mg, it has 3 F at 1.97 to 2.00 Å, where Ba had 9 F at 2.61 to 2.99 Å (of which 6 F are now 3.06 to 3.93 Å away), and lies 0.8 Å off the site. At a charge of −2, it has 3 F at 2.10 to 2.20 Å, where Ba had 9 F at 2.61 to 2.99 Å (of which 6 F are now 3.23 to 3.89 Å away), and lies 0.7 Å off the site. At a charge of +1 the defect has the trapped hole. It is shared by two F, which close from 2.68 to 1.98 Å and hold 61% and 36% of its orbital.", "Formation energy, not settled: 1.13 eV with the Fermi level in mid-gap (−1.26 eV at the valence-band top and 0.16 eV at the conduction-band bottom), under the conditions of growth that favour the defect most, with chemical potentials, counted from the elements at 0 K, of 0.00 eV for Mg and −0.98 eV for Ba, in equilibrium with solid BaF₂ from the Materials Project and solid Ba₂Mg₃F₁₀ from the Materials Project. Where the energy is below zero, the defect would form until it had moved the Fermi level. These energies put the crystal 4 meV per atom above its competing phases of other formulas, which is within the functional's error, so it is taken as level with them, which narrows the chemical potentials' range or fixes them.", "At a charge of +1 the defect can capture an electron from the conduction-band bottom, which frees 6.92 eV. Its luminescence isn't settled, since its levels aren't, so these numbers are only for information. The atoms then move, by 7.6 amu^½ Å in mass-weighted distance, and give 3.30 eV to phonons, so the emission peaks at 3.63 eV. Of that relaxation, 0.80 eV is the correction for the cell's size, mostly for the ions' polarisation beyond it. The motion and its forces are only those within the cell. By the forces that set off that motion, the phonons' mean energy is 48 meV, and so the Huang–Rhys factor is 69. That makes the band 0.93 eV wide at half its height in the cold, and 1.10 eV at 300 K. The two states' parabolas cross 1.00 eV up, which is the classical barrier to capture without light. Any error in HSE06's gap passes into these energies.", "At a charge of +2 at least one starting structure didn't settle, or rearranged the whole cell, and is left out.", "These further numbers aren't settled. A state at a charge of +2 isn't counted, since the whole cell rearranged. If it is counted, then by r²SCAN's own states, at +2, +1, 0, −1 and −2, without the trapped one, (+2/0) lies 0.52 eV above the valence-band top."]}, "run_times": {"this_property": ["Our DFT code, r²SCAN single point (12 atoms, 48 k-points): 9 s on 4 vCPUs (AMD EPYC).", "Our DFT code, HSE06 single point with band energies (12 atoms, 36 k-points, bands at 3 k-points): 46 s on 16 vCPUs (AMD EPYC).", "Our DFT code, r²SCAN single point with band energies (12 atoms, 135 k-points, bands at 4 k-points): 18 s on 4 vCPUs (AMD EPYC).", "Our DFT code, r²SCAN DFPT Γ-point phonons, permittivity and Born charges with their ground state (12 atoms, 48 k-points, further k-points of its own for the field's response): 18 s on 16 vCPUs (AMD EPYC).", "pydefect, finite-size charge corrections, 27 runs: 2 to 5 s each on 4 vCPUs (AMD EPYC), summing to 72 s.", "Its runs, timed or not, include those on the perfect crystal, and any on an element, but not those behind its hull of competing phases."]}}